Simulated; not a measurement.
{"series": "The residual resistivity of PtSi (MnP type) with O between the sites", "what_changes": "their number", "about": "These values are gathered from the members' own records, and the series may have further members that aren't given here. A pair of members is compared in the methods that have both. The methods disagree on it if two put it in opposite orders, each by more than any stated margin, and it's otherwise too close to tell if one is within that margin. Signs are counted likewise. A percentage is null where the mean size is within the margin. Agreement between methods doesn't show that they're right.", "quantities": [{"quantity": "the residual resistivity, in µΩ·cm", "methods_and_checks": ["The Kubo–Greenwood formula on plane-wave DFT in VASP, with our own extrapolation from an added scattering rate η to none, in three random supercells of about 200 sites, with their atoms at rest after relaxations by a learned potential and then PBEsol. That potential alone chose the place between the sites. The cells' scatter leaves a value unsure by several per cent or more, in all the methods alike, so close members' order is unsure. We didn't calculate whether a crystal would hold so much disorder. We compared about 680 of our results with about 3 defects for each 100 sites, in PBEsol, with the dilute limit by another method and program, which they needn't match exactly. In hosts with ample carriers, about 530 defects with no spin gave a median of 0.99 times that limit, with four fifths between 0.78 and 1.22 times, and all between 0.3 and 2.5. Another 70 weak scatterers, whose limit is under 5 µΩ·cm, gave 0.8 to 2.3 times, and 34 that were run with spin 0.2 to 1.9. In semimetals and other hosts with few carriers, 46 gave 0.1 to 3.3 times. That leaves out the cases that we call unresolved and ten whose guests lay in another place, and no larger amount was compared. The functionals share these errors, so their spread is no bound on them. This method narrowly passed its lab check on crystals. r²SCAN (or PBEsol, for three with moments) was off by a factor of 1.32 on average, where our limit for passing is 1.35, against the measured residual resistivities of 21 crystals with 2 to 26% of vacancies or solutes. It gave 0.6 to 1.3 times the measured value, but 3.5 times for one nitride whose perfect crystal is unstable. It put in the right order all ten pairs that differ only in amount, and whose measured values differ by over 20%. None had interstitials or exchanged atoms, and none was of NiAl, TiN, Ru, Mo, Rh or Ir."], "members": [{"member": "3.0 for each 100 of all its sites", "note": "Even with no defects, the shaken crystal's atoms ended 0.10 Å (rms) from the sites that another functional gave, so the host is unstable, or its structure depends on the functional. Its own distortion is in these values and in the perfect crystal's. In our other runs, in r²SCAN, this crystal distorted throughout a point defect's cell, so part of the value may come from the host's own distortion.", "r²SCAN": 112.0, "PBEsol": 112.0, "LDA": 112.0}, {"member": "6.0 for each 100 of all its sites", "note": "Even with no defects, the shaken crystal's atoms ended 0.10 Å (rms) from the sites that another functional gave, so the host is unstable, or its structure depends on the functional. Its own distortion is in these values and in the perfect crystal's. In our other runs, in r²SCAN, this crystal distorted throughout a point defect's cell, so part of the value may come from the host's own distortion.", "r²SCAN": 178.0, "PBEsol": 173.0, "LDA": 171.0}, {"member": "12.0 for each 100 of all its sites", "note": "Even with no defects, the shaken crystal's atoms ended 0.10 Å (rms) from the sites that another functional gave, so the host is unstable, or its structure depends on the functional. Its own distortion is in these values and in the perfect crystal's. In our other runs, in r²SCAN, this crystal distorted throughout a point defect's cell, so part of the value may come from the host's own distortion. In the relaxation up to 44% of a cell's atoms on sites moved by over 0.6 Å, so the lattice has partly rebuilt itself, and the name says only how it began. A cell changed its shape by 6%, which a film's surroundings might not allow. A relaxation stopped early, with forces of up to 0.28 eV/Å and pressures of up to 0.1 GPa.", "r²SCAN": 284.0, "PBEsol": 270.0, "LDA": 267.0}], "agreement": {"margin": 2.0, "all methods": {"on_each_member's_sign": {"agree": 3, "disagree": 0}, "on_each_pair's_order": {"agree": 3, "disagree": 0}}, "PBEsol against r²SCAN": {"on_each_member's_sign": {"agree": 3, "disagree": 0}, "on_each_pair's_order": {"agree": 3, "disagree": 0}, "mean_difference": -6.33, "mean_absolute_difference_as_percent_of_the_mean_size": 3.3, "mean_absolute_difference_in_changes_between_members_as_percent_of_their_mean_size": 8.1}, "LDA against r²SCAN": {"on_each_member's_sign": {"agree": 3, "disagree": 0}, "on_each_pair's_order": {"agree": 3, "disagree": 0}, "mean_difference": -8.0, "mean_absolute_difference_as_percent_of_the_mean_size": 4.2, "mean_absolute_difference_in_changes_between_members_as_percent_of_their_mean_size": 9.9}}}]}